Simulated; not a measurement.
{"formula": "ZrTi2Co", "space_group": "P4/mmm", "property": "plasma frequency and Fermi velocity", "method": {"name": "r²SCAN", "program": "Our DFT code and BoltzTraP2 26.3.1", "known_error": "In our tests on 28 metals, its plasma frequencies missed the measured ones by 13% in the median and were mostly too high, most of all in the magnets Fe and FeSn, at 1.7 and 2.6 times the measured."}, "notes": ["BoltzTraP2 interpolated the bands from 288 irreducible k-points. The sums over the Fermi surface are at 300 K, without spin–orbit coupling. The plasma frequency is Drude's, unscreened. All electrons are taken to have one mean free path λ, which isn't calculated. Correlations that make electrons heavier are left out.", "These are the figures of the magnetic order that is given, and can change much with that order.", "The remaining notes are on the crystal's structure and ground state.", "r²SCAN puts the magnetic metals Cr, Fe and Co too low in energy beside many of their compounds, so one that has been made can seem unstable, most of all where that element is among its competing phases.", "r²SCAN can give a metal moments that are too large, or that the real one lacks, and can choose the wrong order."], "caution": "The crystal's structure or ground state is in some doubt; see the notes after the results.", "values": {"plasma_frequency_eV": 4.18, "rms_fermi_velocity_1e5_m_per_s": 3.54, "resistivity_times_mean_free_path_1e-16_ohm_m2": 10.4, "lowest_plasma_frequency_eV": 3.63, "highest_plasma_frequency_eV": 4.43, "resistivity_times_mean_free_path_along_best_axis_1e-16_ohm_m2": 9.55, "resistivity_times_mean_free_path_along_worst_axis_1e-16_ohm_m2": 12.9, "spin_polarisation_of_current_percent": -8}, "structure": {"cell": {"a": 3.051, "c": 7.129}, "sites": [["Zr", "1a", 0, 0, 0], ["Ti", "2h", 0.5, 0.5, 0.2948], ["Co", "1b", 0, 0, 0.5]], "relaxed_in": "r²SCAN", "starting_structure": "a calculated one from the Alexandria database"}, "ground_state": {"method": "r²SCAN", "program": "our DFT code", "energy_above_hull_meV_per_atom": 65, "magnetic_order": "ferromagnetic", "kind_of_order_is_decided_in_this_method": false}, "repeats": [{"of": "a sum over the Fermi surface", "report": ["Fermi surface at 300 K, on the structure that our DFT code relaxed, by BoltzTraP2 on VASP's bands in r²SCAN without spin–orbit coupling.", "The plasma frequency is 4.43 eV in the ab plane and 3.63 along c, with a root mean square of 4.18. The root-mean-square velocity is 3.54 × 10⁵ m/s.", "With one mean free path for all electrons, the resistivity times that path is 9.55 × 10⁻¹⁶ Ω m² in the ab plane and 12.9 along c, with a harmonic mean of 10.5.", "The mean plasma frequency is 2.84 eV for the majority spin and 3.08 eV for the minority spin, which add in squares. In this sum the two have 0.47 and 0.41 states per eV and atom, with root-mean-square velocities of 3.28 and 3.81 × 10⁵ m/s. With one relaxation time, the current's spin polarisation is 8%, in favour of the minority spin.", "Each run chooses its own uniform k-mesh, which here has 3,072 points, so part of any difference from another run may be the mesh's."], "run_times": {"this_calculation": ["BoltzTraP2, band interpolation and Boltzmann transport, 2 runs (4 atoms, 11 bands): 5 s (126 irreducible k-points) and 7 s (288 irreducible k-points) on 4 vCPUs (AMD EPYC)."]}}], "notes_on_the_results": {"notes": ["The plasma frequency is 4.43 eV in the ab plane and 3.63 along c, with a root mean square of 4.18.", "The resistivity times λ is 9.55 × 10⁻¹⁶ Ω m² in the ab plane and 12.9 along c, with a harmonic mean of 10.4.", "The mean plasma frequency is 2.83 eV for the majority spin and 3.08 eV for the minority spin, which add in squares. In these sums the two spins have 0.47 and 0.41 states per eV and atom, with root-mean-square velocities of 3.28 and 3.82 × 10⁵ m/s. With one relaxation time, the current's spin polarisation is 8%, in favour of the minority spin.", "The remaining notes are on the crystal's structure and ground state.", "Another structure of this formula, one from OQMD in space group Cmcm, lies 20 meV per atom below the crystal.", "The magnetic order is undecided, since the lowest states are too close to rank with confidence."]}, "run_times": {"this_property": ["Our DFT code, r²SCAN single point with band energies, 3 runs (4 atoms, 3,072 k-points, spin-polarised): from 7 s (bands at 126 k-points) to 13 s (bands at 320 k-points) on 16 vCPUs, summing to 27 s.", "BoltzTraP2, band interpolation and Boltzmann transport, 2 runs (4 atoms, 11 bands): 7 s (126 irreducible k-points) and 8 s (288 irreducible k-points) on 4 vCPUs (AMD EPYC).", "Together these used 8.2 vCPU-minutes."]}}